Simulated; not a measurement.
{"series": "Core levels after adsorption of H2S and the thiols, RSH, on hydroxylated monoclinic HfO₂(-111), with 2.3 terminal OH and 2.3 bridging OH per nm²", "what_changes": "the group R", "about": "These values are gathered from the members' own records, and the series may have further members that aren't given here. A pair of members is compared in the methods that have both. The methods disagree on it if two put it in opposite orders, each by more than any stated margin, and it's otherwise too close to tell if one is within that margin. Signs are counted likewise. A percentage is null where the mean size is within the margin. Agreement between methods doesn't show that they're right.", "quantities": [{"quantity": "S 2p3/2 binding energy from the clean face's vacuum level, in eV", "methods_and_checks": ["Plane-wave PAW DFT in VASP 6.6.1, as the difference of total energies with and without a core hole, corrected on a surface for the hole's periodic images. Each functional takes the same structure, which r²SCAN+rVV10 in our DFT code relaxed, mostly from a learned potential's proposal. Each element's binding energies are tied to one measured line, so the functionals' agreement on their size shows little, and it's their changes between members that test them. The runs have a frozen core, and on our test molecules r²SCAN's 2p shifts of Al, Si, P and S were on average 6 to 7% larger than all-electron PySCF's, by up to 0.6 eV, and some metals' were off by as large a share or more. A small shift whose initial- and final-state parts nearly cancel can be off by a larger one. A member with unlike atoms of an element gives the sort that its note names. Unless the quantity names an element, that atom can be of another element from one member to the next, as the one that binds comes first. Outside metals each face has its own zero, its vacuum level, so a change of binding energy between faces includes that of their potentials, and spectra wouldn't show it as it stands. Members can differ in their site and coverage, and their own records have the known errors."], "members": [{"member": "H2S", "note": "2p3/2 of S in H2S, bonded to 2 H, and to Hf of the surface; its sort is unchecked against measurements", "r²SCAN": 168.4, "HSE06": 168.46, "PBEsol": 168.34}, {"member": "MeSH", "note": "2p3/2 of S in MeSH, bonded to H and C, and to Hf of the surface; its sort is unchecked against measurements", "r²SCAN": 168.41, "HSE06": 168.48, "PBEsol": 168.39}, {"member": "EtSH", "note": "2p3/2 of S in EtSH, bonded to H and C, and to Hf of the surface; its sort is unchecked against measurements", "r²SCAN": 168.17, "HSE06": 168.24, "PBEsol": 168.16}, {"member": "BuSH", "note": "2p3/2 of S in BuSH, bonded to H and C, and to Hf of the surface; its sort is unchecked against measurements", "r²SCAN": 168.23, "HSE06": 168.3, "PBEsol": 168.22}, {"member": "HexSH", "note": "2p3/2 of S in HexSH, bonded to H and C, and to Hf of the surface; its sort is unchecked against measurements", "r²SCAN": 168.27, "HSE06": 168.33, "PBEsol": 168.25}, {"member": "PhSH", "note": "2p3/2 of S in PhSH, bonded to H and C, and to Hf of the surface; its sort is unchecked against measurements", "r²SCAN": 168.32, "HSE06": 168.39, "PBEsol": 168.3}], "agreement": {"margin": 0.1, "all methods": {"on_each_member's_sign": {"agree": 6, "disagree": 0}, "on_each_pair's_order": {"agree": 6, "disagree": 0, "too_close_to_tell": 9}}, "HSE06 against r²SCAN": {"on_each_member's_sign": {"agree": 6, "disagree": 0}, "on_each_pair's_order": {"agree": 7, "disagree": 0, "too_close_to_tell": 8}, "mean_difference": 0.0667, "mean_absolute_difference_as_percent_of_the_mean_size": 0.0, "mean_absolute_difference_in_changes_between_members_as_percent_of_their_mean_size": 4.5}, "PBEsol against r²SCAN": {"on_each_member's_sign": {"agree": 6, "disagree": 0}, "on_each_pair's_order": {"agree": 6, "disagree": 0, "too_close_to_tell": 9}, "mean_difference": -0.0233, "mean_absolute_difference_as_percent_of_the_mean_size": 0.0, "mean_absolute_difference_in_changes_between_members_as_percent_of_their_mean_size": 15.9}}}, {"quantity": "shift of the named atom's line from the free molecule's, in eV", "methods_and_checks": ["Plane-wave PAW DFT in VASP 6.6.1, as the difference of total energies with and without a core hole, corrected on a surface for the hole's periodic images. Each functional takes the same structure, which r²SCAN+rVV10 in our DFT code relaxed, mostly from a learned potential's proposal. Each element's binding energies are tied to one measured line, so the functionals' agreement on their size shows little, and it's their changes between members that test them. The runs have a frozen core, and on our test molecules r²SCAN's 2p shifts of Al, Si, P and S were on average 6 to 7% larger than all-electron PySCF's, by up to 0.6 eV, and some metals' were off by as large a share or more. A small shift whose initial- and final-state parts nearly cancel can be off by a larger one. A member with unlike atoms of an element gives the sort that its note names. Unless the quantity names an element, that atom can be of another element from one member to the next, as the one that binds comes first. Outside metals each face has its own zero, its vacuum level, so a change of binding energy between faces includes that of their potentials, and spectra wouldn't show it as it stands. Members can differ in their site and coverage, and their own records have the known errors."], "members": [{"member": "H2S", "note": "2p3/2 of S in H2S, bonded to 2 H, and to Hf of the surface; counted from free H2S's S bonded to 2 H; its sort is unchecked against measurements", "r²SCAN": -1.8, "HSE06": -1.74, "PBEsol": -1.86}, {"member": "MeSH", "note": "2p3/2 of S in MeSH, bonded to H and C, and to Hf of the surface; counted from free MeSH's S bonded to H and C; its sort is unchecked against measurements", "r²SCAN": -1.05, "HSE06": -0.99, "PBEsol": -1.12}, {"member": "EtSH", "note": "2p3/2 of S in EtSH, bonded to H and C, and to Hf of the surface; counted from free EtSH's S bonded to H and C; its sort is unchecked against measurements", "r²SCAN": -1.0, "HSE06": -0.95, "PBEsol": -1.05}, {"member": "BuSH", "note": "2p3/2 of S in BuSH, bonded to H and C, and to Hf of the surface; counted from free BuSH's S bonded to H and C; its sort is unchecked against measurements", "r²SCAN": -0.81, "HSE06": -0.77, "PBEsol": -0.87}, {"member": "PhSH", "note": "2p3/2 of S in PhSH, bonded to H and C, and to Hf of the surface; counted from free PhSH's S bonded to H and C; its sort is unchecked against measurements", "r²SCAN": -1.08, "HSE06": -1.03, "PBEsol": -1.13}], "agreement": {"margin": 0.1, "all methods": {"on_each_member's_sign": {"agree": 5, "disagree": 0}, "on_each_pair's_order": {"agree": 7, "disagree": 0, "too_close_to_tell": 3}}, "HSE06 against r²SCAN": {"on_each_member's_sign": {"agree": 5, "disagree": 0}, "on_each_pair's_order": {"agree": 7, "disagree": 0, "too_close_to_tell": 3}, "mean_difference": 0.052, "mean_absolute_difference_as_percent_of_the_mean_size": 4.5, "mean_absolute_difference_in_changes_between_members_as_percent_of_their_mean_size": 2.4}, "PBEsol against r²SCAN": {"on_each_member's_sign": {"agree": 5, "disagree": 0}, "on_each_pair's_order": {"agree": 7, "disagree": 0, "too_close_to_tell": 3}, "mean_difference": -0.058, "mean_absolute_difference_as_percent_of_the_mean_size": 5.1, "mean_absolute_difference_in_changes_between_members_as_percent_of_their_mean_size": 2.4}}}, {"quantity": "shift from the substrate's own line, of a surface atom that the species has changed, in eV", "methods_and_checks": ["Plane-wave PAW DFT in VASP 6.6.1, as the difference of total energies with and without a core hole, corrected on a surface for the hole's periodic images. Each functional takes the same structure, which r²SCAN+rVV10 in our DFT code relaxed, mostly from a learned potential's proposal. Each element's binding energies are tied to one measured line, so the functionals' agreement on their size shows little, and it's their changes between members that test them. The runs have a frozen core, and on our test molecules r²SCAN's 2p shifts of Al, Si, P and S were on average 6 to 7% larger than all-electron PySCF's, by up to 0.6 eV, and some metals' were off by as large a share or more. A small shift whose initial- and final-state parts nearly cancel can be off by a larger one. A member with unlike atoms of an element gives the sort that its note names. Unless the quantity names an element, that atom can be of another element from one member to the next, as the one that binds comes first. Outside metals each face has its own zero, its vacuum level, so a change of binding energy between faces includes that of their potentials, and spectra wouldn't show it as it stands. Members can differ in their site and coverage, and their own records have the known errors."], "members": [{"member": "H2S", "note": "4f7/2 of surface Hf bonded to 6 O, and to S of the species; its sort is unchecked against measurements", "r²SCAN": 0.11, "HSE06": 0.12, "PBEsol": 0.1}, {"member": "MeSH", "note": "4f7/2 of surface Hf bonded to 6 O, and to S of the species; its sort is unchecked against measurements", "r²SCAN": 0.11, "HSE06": 0.13, "PBEsol": 0.1}, {"member": "EtSH", "note": "4f7/2 of surface Hf bonded to 6 O, and to S of the species; its sort is unchecked against measurements", "r²SCAN": 0.1, "HSE06": 0.12, "PBEsol": 0.1}, {"member": "BuSH", "note": "4f7/2 of surface Hf bonded to 6 O, and to S of the species; its sort is unchecked against measurements", "r²SCAN": 0.07, "HSE06": 0.09, "PBEsol": 0.06}, {"member": "HexSH", "note": "4f7/2 of surface Hf bonded to 6 O, and to S of the species; its sort is unchecked against measurements", "r²SCAN": 0.07, "HSE06": 0.09, "PBEsol": 0.06}, {"member": "PhSH", "note": "4f7/2 of surface Hf bonded to 6 O, and to S of the species; its sort is unchecked against measurements", "r²SCAN": 0.04, "HSE06": 0.05, "PBEsol": 0.04}], "agreement": {"margin": 0.1, "all methods": {"on_each_member's_sign": {"agree": 0, "disagree": 0, "too_close_to_tell": 6}, "on_each_pair's_order": {"agree": 0, "disagree": 0, "too_close_to_tell": 15}}, "HSE06 against r²SCAN": {"on_each_member's_sign": {"agree": 2, "disagree": 0, "too_close_to_tell": 4}, "on_each_pair's_order": {"agree": 0, "disagree": 0, "too_close_to_tell": 15}, "mean_difference": 0.0167, "mean_absolute_difference_as_percent_of_the_mean_size": null, "mean_absolute_difference_in_changes_between_members_as_percent_of_their_mean_size": null}, "PBEsol against r²SCAN": {"on_each_member's_sign": {"agree": 0, "disagree": 0, "too_close_to_tell": 6}, "on_each_pair's_order": {"agree": 0, "disagree": 0, "too_close_to_tell": 15}, "mean_difference": -0.00667, "mean_absolute_difference_as_percent_of_the_mean_size": null, "mean_absolute_difference_in_changes_between_members_as_percent_of_their_mean_size": null}}}, {"quantity": "C 1s binding energy from the clean face's vacuum level, in eV", "methods_and_checks": ["Plane-wave PAW DFT in VASP 6.6.1, as the difference of total energies with and without a core hole, corrected on a surface for the hole's periodic images. Each functional takes the same structure, which r²SCAN+rVV10 in our DFT code relaxed, mostly from a learned potential's proposal. Each element's binding energies are tied to one measured line, so the functionals' agreement on their size shows little, and it's their changes between members that test them. The runs have a frozen core, and on our test molecules r²SCAN's 2p shifts of Al, Si, P and S were on average 6 to 7% larger than all-electron PySCF's, by up to 0.6 eV, and some metals' were off by as large a share or more. A small shift whose initial- and final-state parts nearly cancel can be off by a larger one. A member with unlike atoms of an element gives the sort that its note names. Unless the quantity names an element, that atom can be of another element from one member to the next, as the one that binds comes first. Outside metals each face has its own zero, its vacuum level, so a change of binding energy between faces includes that of their potentials, and spectra wouldn't show it as it stands. Members can differ in their site and coverage, and their own records have the known errors."], "members": [{"member": "MeSH", "note": "1s of C in MeSH, bonded to 3 H and S; its sort is unchecked against measurements", "r²SCAN": 290.47, "HSE06": 290.51, "PBEsol": 290.39}, {"member": "EtSH", "note": "1s of C in EtSH, bonded to 2 H, C and S; its sort is unchecked against measurements", "r²SCAN": 290.45, "HSE06": 290.5, "PBEsol": 290.41}, {"member": "BuSH", "note": "1s of C in BuSH, bonded to 2 H, C and S; its sort is unchecked against measurements", "r²SCAN": 290.51, "HSE06": 290.57, "PBEsol": 290.48}, {"member": "HexSH", "note": "1s of C in HexSH, bonded to 2 H, C and S; its sort is unchecked against measurements", "r²SCAN": 290.55, "HSE06": 290.59, "PBEsol": 290.51}, {"member": "PhSH", "note": "1s of C in PhSH, bonded to 2 C and S; its sort is unchecked against measurements", "r²SCAN": 290.39, "HSE06": 290.46, "PBEsol": 290.42}], "agreement": {"margin": 0.1, "all methods": {"on_each_member's_sign": {"agree": 5, "disagree": 0}, "on_each_pair's_order": {"agree": 0, "disagree": 0, "too_close_to_tell": 10}}, "HSE06 against r²SCAN": {"on_each_member's_sign": {"agree": 5, "disagree": 0}, "on_each_pair's_order": {"agree": 2, "disagree": 0, "too_close_to_tell": 8}, "mean_difference": 0.052, "mean_absolute_difference_as_percent_of_the_mean_size": 0.0, "mean_absolute_difference_in_changes_between_members_as_percent_of_their_mean_size": null}, "PBEsol against r²SCAN": {"on_each_member's_sign": {"agree": 5, "disagree": 0}, "on_each_pair's_order": {"agree": 0, "disagree": 0, "too_close_to_tell": 10}, "mean_difference": -0.032, "mean_absolute_difference_as_percent_of_the_mean_size": 0.0, "mean_absolute_difference_in_changes_between_members_as_percent_of_their_mean_size": null}}}]}